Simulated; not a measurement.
{"formula": "Na2CaZrSi2O7F2", "space_group": "P2_1/c", "property": "point defect", "of": {"defect": "S on F's site", "site": ["F", "4e", 0.3742, 0.1267, 0.9879]}, "method": {"name": "HSE06 supercell at one k-point, with the atoms held where r²SCAN left them after a search in PBEsol, and corrected for its size", "program": "VASP 6.6.1, with our DFT code for the band gap and the permittivities, and pydefect 0.10.1 for the correction"}, "notes": ["The remaining notes are on the crystal's structure and ground state.", "The gap in r²SCAN is typically 20 to 30% too narrow, by our tests."], "caution": "Some of these results are doubtful; see the notes after them.", "values": {"host_band_gap_eV": 6.73, "stable_charges": [3, 1, 0, -1], "further_charges_may_be_stable": true, "transition_levels": [{"charges": "+3/+1", "above_valence_band_eV": 1.61, "below_conduction_band_eV": 5.13}, {"charges": "+1/0", "above_valence_band_eV": 2.49, "below_conduction_band_eV": 4.25}, {"charges": "0/-1", "above_valence_band_eV": 3.0, "below_conduction_band_eV": 3.74}]}, "structure": {"cell": {"a": 7.276, "b": 10.495, "c": 10.018, "beta": 89.93}, "sites": [["Na", "4e", 0.1139, 0.0743, 0.1182], ["Na", "4e", 0.3721, 0.5648, 0.3781], ["Ca", "4e", 0.1278, 0.7017, 0.1076], ["Zr", "4e", 0.3735, 0.197, 0.3892], ["Si", "4e", 0.097, 0.1193, 0.6697], ["Si", "4e", 0.3457, 0.6203, 0.8345], ["O", "4e", 0.1253, 0.6507, 0.8382], ["O", "4e", 0.1343, 0.5194, 0.226], ["O", "4e", 0.1625, 0.143, 0.5156], ["O", "4e", 0.1666, 0.2363, 0.7648], ["O", "4e", 0.381, 0.0245, 0.2861], ["O", "4e", 0.4126, 0.6464, 0.9859], ["O", "4e", 0.4221, 0.7285, 0.7333], ["F", "4e", 0.1331, 0.611, 0.5168], ["F", "4e", 0.3742, 0.1267, 0.9879]], "relaxed_in": "r²SCAN", "starting_structure": "a measured one from the Crystallography Open Database"}, "ground_state": {"method": "r²SCAN", "program": "our DFT code", "energy_above_hull_meV_per_atom": 0, "magnetic_order": "none"}, "notes_on_the_results": {"notes": ["Charges from +3 to −1 were calculated, in a supercell of 120 atoms whose images lie 12.4 Å apart. There, at one mean-value k-point, away from Γ, VASP relaxed 16 defect structures with PBEsol, and then, with r²SCAN, the best at each charge that the defect held. A relaxation stops, often at its first step in the second functional, once it is predicted to gain under 4 meV more in the first or 8 meV in the second, and that gain is counted. One that runs out of steps may have up to 50 meV left. The size correction (after Kumagai and Oba) uses a static permittivity of 7.4 to 13.1 by axis. Of two sites it is on the one that is lowest at a charge of −1, by 0.75 eV in PBEsol. Its other charges were started only there, and on another site its levels may differ.", "VASP then ran HSE06 on five of the defect's structures and on the perfect cell, with the atoms held. Those are the states that were stable in r²SCAN or might become so, and the hybrid hasn't tested any other charge. The valence-band top is the perfect cell's highest level, moved by r²SCAN's step from its k-point to the true top, and the gap of 6.7 eV is HSE06's by our DFT code.", "As the Fermi level rises through the gap, the defect's charge goes from +3 to +1, then 0, then −1. (+3/+1) lies 1.61 eV above the valence-band top and 5.13 eV below the conduction-band bottom. It takes more than one electron at once (negative U), and there the charge +2 lies 0.22 eV higher. (+1/0) lies 2.49 eV above the valence-band top and 4.25 eV below the conduction-band bottom. (0/−1) lies 3.00 eV above the valence-band top and 3.74 eV below the conduction-band bottom.", "Counting from the valence-band top, the study from r²SCAN's energies, in the same gap, has (+3/+1) at 1.53 eV; (+1/0) at 2.23 eV; (0/−1) at 3.01 eV.", "At a charge of −1, it has 1 Zr at 2.31 Å and 3 Na at 2.52 to 2.56 Å, where F had 1 Zr at 2.10 Å and 3 Na at 2.29 to 2.37 Å, and lies 0.3 Å off the site. At a charge of 0, with one unpaired electron and 83% of the atoms' spin on one S, it has 1 Zr at 2.54 Å, 3 Na at 2.57 to 2.60 Å, 1 O at 3.01 Å and 1 F at 3.05 Å, where F had 1 Zr at 2.10 Å, 3 Na at 2.29 to 2.37 Å, 1 F at 3.06 Å and 1 O at 3.18 Å, and lies 0.3 Å off the site. At a charge of +1, it has 1 O at 1.76 Å, where F had 1 Zr at 2.10 Å and 3 Na at 2.29 to 2.37 Å (of which 3 Na are now 2.54 to 3.37 Å away and 1 Zr is now 2.49 Å away), and lies 0.9 Å off the site. At a charge of +3, it has 2 O at 1.63 Å, where F had 1 Zr at 2.10 Å and 3 Na at 2.29 to 2.37 Å (of which 3 Na are now 2.77 to 3.77 Å away and 1 Zr is now 2.62 Å away), and lies 1.3 Å off the site, and one O atom has moved 0.9 Å towards the defect's site.", "At a charge of +3, HSE06 leaves a force of 0.8 eV/Å, net of any in the perfect cell, on an atom, so that state might gain up to some tenths of an eV by relaxing.", "No charge more positive than +3 was calculated, though it may reach one, so a level may be missing. Only the nearest neighbours are listed, so longer bonds may be left out.", "HSE06 often makes so wide a gap too narrow, by a few tenths of an eV or, in the widest, by over 2 eV, so levels may lie further from one edge or both than is given, and one just inside the true gap may be missed."], "on_the_method": {"known_error": "Only two deep acceptors' levels were checked, which were 0.06 and 0.13 eV deeper than measured."}}, "run_times": {"this_property": ["Our DFT code, r²SCAN single point (60 atoms, 16 k-points): 8 s on 16 vCPUs (AMD EPYC).", "Our DFT code, HSE06 single point with band energies (60 atoms, 12 k-points, bands at 3 k-points): 5.2 min on 32 vCPUs (Intel Xeon).", "Our DFT code, r²SCAN single point with band energies (60 atoms, 36 k-points, bands at 4 k-points): 39 s on 16 vCPUs (Intel Xeon).", "Our DFT code, r²SCAN DFPT Γ-point phonons, permittivity and Born charges with their ground state (60 atoms, 16 k-points, further k-points of its own for the field's response): 7.2 min on 16 vCPUs (Intel Xeon).", "pydefect, finite-size charge corrections, 21 runs: 2 to 5 s each on 4 vCPUs, summing to 56 s.", "Its runs, timed or not, include those on the perfect crystal, and the semilocal search for the defect's structures."]}}